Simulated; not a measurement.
{"title": "The residual resistivity of TiSi2 (C54) with Cr on sites of Ti, 11.9 for each 100 of all its sites, which is 36% of its Ti sites", "composition, at.%": {"Ti": 21.4, "Si": 66.7, "Cr": 11.9}, "the perfect crystal": "TiSi2 (C54), Fddd (70)", "series": ["The residual resistivity of TiSi2 (C54) with Cr on sites of Ti", "The residual resistivity of TiSi2 (C54) with defects, about 12 for each 100 of all the crystal's sites", "The residual resistivity of silicides with Cr on sites of the other element, about 12 for each 100 of all the crystal's sites"], "method": "The Kubo–Greenwood formula, summed by our own script on the levels and velocities of plane-wave PAW DFT in VASP 6.6.1, in PBEsol, r²SCAN and LDA, all on structures that PBEsol relaxed at 400 eV on 2×2×2 k-points. Each method has one self-consistent run on each cell, on 8 other inequivalent k-points, at 400 eV, with a Gaussian smearing of 0.1 eV and the PBE PAW datasets Si, Ti_pv and Cr_pv. The moments are collinear and began parallel, but were free to turn over, and no other magnetic order was tried. Each spin's resistivity is fitted alone, and the two are combined in parallel, as if no spin flipped. PBEsol comes first, since r²SCAN tends to overestimate metals' moments. Since weak moments are easily lost, each run's charge first settled without spin, and moments of 1.5 μB on each Cr then had 20 steps of plain mixing, before Pulay's. The atoms' relaxation lacked that care, and may have had smaller moments or none. The perfect crystal was run without spin. A periodic cell conducts perfectly by itself, so each one's conductivity, as a mean over directions, was summed with an added scattering rate η of 0.1 to 0.5 eV (a Lorentzian's half width), and fitted to 1/(ρ + aη) + cη. The result is the cells' mean ρ, and the extrapolation is our own. The atoms are at rest, so it leaves out phonons, as well as grain boundaries, surfaces, spin–orbit coupling and localisation beyond the cell.", "structures found by": "Three supercells of different shapes each had 70 Ti and 140 Si sites. In each, 25 random Ti atoms were replaced by Cr. Each cell was shaken and relaxed on the learned potential PET-MAD, and PBEsol then relaxed its atoms and its cell. The disorder is frozen in, and wasn't annealed. We didn't calculate whether the crystal would hold so much, or would hold it in this form, so a real film may instead have other defects, clusters or a second phase.", "our tests": "We compared about 680 of our results with about 3 defects for each 100 sites, in PBEsol, with the dilute limit by another method and program, which they needn't match exactly. In hosts with ample carriers, about 530 defects with no spin gave a median of 0.99 times that limit, with four fifths between 0.78 and 1.22 times, and all between 0.3 and 2.5. Another 70 weak scatterers, whose limit is under 5 µΩ·cm, gave 0.8 to 2.3 times, and 34 that were run with spin 0.2 to 1.9. In semimetals and other hosts with few carriers, 46 gave 0.1 to 3.3 times. That leaves out the cases that we call unresolved and ten whose guests lay in another place, and no larger amount was compared. The functionals share these errors, so their spread is no bound on them.", "lab check": "This method narrowly passed its lab check on crystals. r²SCAN (or PBEsol, for three with moments) was off by a factor of 1.32 on average, where our limit for passing is 1.35, against the measured residual resistivities of 21 crystals with 2 to 26% of vacancies or solutes. It gave 0.6 to 1.3 times the measured value, but 3.5 times for one nitride whose perfect crystal is unstable. It put in the right order all ten pairs that differ only in amount, and whose measured values differ by over 20%. None had interstitials or exchanged atoms, and none was of NiAl, TiN, Ru, Mo, Rh or Ir.", "doubts": ["Its moments began parallel, and its electrons' spins never flip. Unaligned moments or spin–orbit coupling could raise the value. r²SCAN tends to overestimate metals' moments."], "results": {"PBEsol": {"the residual resistivity, in µΩ·cm": 151, "the same from each cell alone, µΩ·cm": [144, 156, 154], "the same from η of 0.2 to 0.6 eV, µΩ·cm": 159, "the same for each spin alone, along the starting moments and against them, as a mean over the cells with spin, µΩ·cm": [310, 300], "the same for the perfect crystal, which should give zero, µΩ·cm": 1.4, "states at the Fermi level, per eV and atom": 0.45, "the perfect crystal's states there": 0.39, "mean and largest size of an atom's moment, μB": [0.0, 0.06], "each cell's net moment and the sum of its atoms' moments' sizes, μB": [[0.2, 0.2], [0.2, 0.2], [0.1, 0.2]]}, "r²SCAN": {"the residual resistivity, in µΩ·cm": 138, "the same from each cell alone, µΩ·cm": [155, 141, 117], "the same from η of 0.2 to 0.6 eV, µΩ·cm": 147, "the same for each spin alone, along the starting moments and against them, as a mean over the cells with spin, µΩ·cm": [570, 180], "the same for the perfect crystal, which should give zero, µΩ·cm": 1.1, "states at the Fermi level, per eV and atom": 0.34, "the perfect crystal's states there": 0.36, "mean and largest size of an atom's moment, μB": [0.1, 1.36], "each cell's net moment and the sum of its atoms' moments' sizes, μB": [[15.5, 20.8], [17.0, 22.0], [17.0, 22.1]]}, "LDA": {"the residual resistivity, in µΩ·cm": 151, "the same from each cell alone, µΩ·cm": [143, 156, 154], "the same from η of 0.2 to 0.6 eV, µΩ·cm": 158, "the same for each spin alone, along the starting moments and against them, as a mean over the cells with spin, µΩ·cm": [300, 300], "the same for the perfect crystal, which should give zero, µΩ·cm": 1.4, "states at the Fermi level, per eV and atom": 0.45, "the perfect crystal's states there": 0.4, "mean and largest size of an atom's moment, μB": [0.0, 0.01], "each cell's net moment and the sum of its atoms' moments' sizes, μB": [[0.0, 0.0], [0.0, 0.0], [0.0, 0.0]]}}, "the methods' range, as % of their mean": 9, "the resistivity over the number of defects for each 100 of all the sites, µΩ·cm": {"PBEsol": 13, "r²SCAN": 12, "LDA": 13}, "each element's rough share of the states at the Fermi level within the atoms' spheres, in PBEsol, %": {"Ti": 41, "Si": 10, "Cr": 49}, "the relaxed cells, in PBEsol": {"density, g/cm³": 4.5, "the perfect crystal's density, g/cm³": 4.18, "swelling over the perfect crystal with as many sites, % by volume (unsure by 0.5 points or more)": -5.8, "the largest principal strain of any cell against the perfect crystal, at equal volumes, % (unsure by up to 2 points)": 1.1, "rms move of the atoms from their sites, Å": 0.05, "shortest and typical distance from an atom of the first element to the nearest of the second, Å": {"Cr–Cr": [3.06, 3.14], "Cr–Ti": [3.06, 3.1], "Cr–Si": [2.42, 2.44], "Ti–Ti": [3.02, 3.09], "Ti–Si": [2.46, 2.5], "Si–Si": [2.44, 2.46]}}, "the first cell": {"vectors, Å": [[-4.613, -12.031, 4.22], [4.606, 3.997, 12.617], [-11.542, 8.02, 4.207]], "atoms, Å": [["Si", -14.96, -3.27, 10.51], ["Si", -3.49, -8.7, 6.29], ["Si", -13.85, -2.72, 12.63], ["Si", -2.34, -5.35, 8.38], ["Si", -3.49, -3.35, 6.32], ["Si", -3.48, -0.7, 6.33], ["Si", -2.31, -2.71, 8.42], ["Si", -2.29, 2.72, 8.39], ["Si", -1.1, 0.74, 6.25], ["Si", -1.16, 3.35, 6.31], ["Si", 0.04, 1.32, 8.37], ["Si", -4.65, -5.39, 12.59], ["Si", -3.53, -7.37, 10.59], ["Si", -3.48, -4.74, 10.53], ["Si", -2.33, -6.74, 12.64], ["Si", -2.27, -1.31, 12.64], ["Si", -1.12, -3.31, 10.51], ["Si", -1.1, -0.71, 10.57], ["Si", 0.06, -2.71, 12.57], ["Si", -0.01, 2.68, 12.63], ["Si", 1.12, 0.67, 10.57], ["Si", 1.12, 3.29, 10.49], ["Si", 2.29, 1.26, 12.64], ["Si", -2.31, -5.31, 16.84], ["Si", -1.16, -7.36, 14.73], ["Si", -1.12, -4.73, 14.76], ["Si", -4.58, -10.71, 4.21], ["Si", -4.61, -5.34, 4.24], ["Si", 1.15, -3.32, 14.72], ["Si", 1.12, -0.75, 14.69], ["Si", -2.38, -6.75, 4.25], ["Si", -2.3, -1.29, 4.24], ["Si", -1.12, -3.31, 2.07], ["Si", -1.11, -0.69, 2.17], ["Si", -11.54, 5.39, 8.42], ["Si", -4.61, -9.34, 8.45], ["Si", -5.79, 0.71, 6.33], ["Si", -5.75, 3.36, 6.31], ["Si", -4.62, 1.36, 8.41], ["Si", -9.29, -5.37, 12.57], ["Si", -3.46, 4.71, 6.29], ["Si", -8.11, -4.75, 10.51], ["Si", -2.32, 5.3, 8.39], ["Si", -6.98, -1.32, 12.62], ["Si", -5.79, -3.39, 10.53], ["Si", -5.79, -0.71, 10.54], ["Si", -4.62, -2.75, 12.63], ["Si", -4.63, 2.7, 12.61], ["Si", -3.46, 0.7, 10.53], ["Si", -3.5, 3.33, 10.46], ["Si", -2.29, 1.28, 12.63], ["Si", -2.27, 6.71, 12.66], ["Si", -1.15, 4.74, 10.48], ["Si", -5.75, -4.72, 14.76], ["Si", -0.03, 5.33, 12.67], ["Si", -4.62, -1.35, 16.83], ["Si", -3.46, -3.33, 14.76], ["Si", -3.44, -0.71, 14.77], ["Si", -2.31, -2.71, 16.84], ["Si", -6.9, -1.33, 4.27], ["Si", -1.15, 0.69, 14.74], ["Si", -1.17, 3.29, 14.75], ["Si", -4.67, -2.75, 4.26], ["Si", -4.61, 2.74, 4.18], ["Si", -3.48, 0.72, 2.11], ["Si", -8.07, -8.71, 6.3], ["Si", -2.28, 1.37, 4.19], ["Si", -6.91, -5.36, 8.46], ["Si", -5.76, -7.29, 6.31], ["Si", -5.79, -4.72, 6.3], ["Si", -4.66, -6.77, 8.46], ["Si", -4.64, -1.3, 8.4], ["Si", -8.03, 4.72, 6.3], ["Si", -12.69, -4.66, 10.55], ["Si", -6.91, 5.36, 8.38], ["Si", -11.58, -1.37, 12.61], ["Si", -10.45, -3.34, 10.56], ["Si", -10.42, -0.72, 10.54], ["Si", -9.3, -2.7, 12.64], ["Si", -9.25, 2.69, 12.61], ["Si", -8.14, 0.69, 10.57], ["Si", -8.1, 3.36, 10.49], ["Si", -6.95, 1.28, 12.63], ["Si", -6.94, 6.71, 12.62], ["Si", -5.79, 4.74, 10.48], ["Si", -5.83, 7.28, 10.47], ["Si", -4.65, 5.3, 12.66], ["Si", -9.19, -1.31, 16.86], ["Si", -8.1, -3.3, 14.74], ["Si", -8.09, -0.69, 14.73], ["Si", -6.9, -2.69, 16.82], ["Si", -6.93, 2.67, 16.84], ["Si", -5.8, 0.7, 14.77], ["Si", -5.78, 3.35, 14.73], ["Si", -4.62, 1.26, 16.84], ["Si", -9.23, 2.7, 4.2], ["Si", -3.46, 4.7, 14.73], ["Si", -3.48, 7.26, 14.72], ["Si", -6.93, 1.28, 4.22], ["Si", -11.54, -5.28, 8.46], ["Si", -10.34, -7.37, 6.26], ["Si", -10.39, -4.72, 6.27], ["Si", -9.24, -6.73, 8.43], ["Si", -9.25, -1.28, 8.43], ["Si", -8.03, -3.3, 6.27], ["Si", -8.05, -0.68, 6.34], ["Si", -6.91, -2.72, 8.38], ["Si", -6.93, 2.76, 8.37], ["Si", -12.74, 0.66, 10.54], ["Si", -1.19, -4.71, 6.29], ["Si", -11.54, 1.27, 12.62], ["Si", 0.05, -1.28, 8.47], ["Si", -10.37, 4.75, 10.51], ["Si", -10.38, 7.37, 10.5], ["Si", -9.21, 5.31, 12.61], ["Si", 2.25, 2.7, 8.37], ["Si", -8.07, 8.67, 10.49], ["Si", -12.73, -0.74, 14.74], ["Si", -6.93, 9.27, 12.64], ["Si", 0.04, -5.31, 12.61], ["Si", -10.37, 0.72, 14.69], ["Si", -10.36, 3.34, 14.75], ["Si", -9.19, 1.3, 16.82], ["Si", -9.26, 6.67, 16.8], ["Si", -8.11, 4.73, 14.75], ["Si", -8.05, 7.29, 14.76], ["Si", -6.93, 5.33, 16.81], ["Si", -6.91, 10.67, 16.85], ["Si", -5.79, 8.65, 14.77], ["Si", -10.36, -0.76, 18.99], ["Si", -9.25, 5.34, 4.22], ["Si", -13.84, -1.33, 8.45], ["Si", -8.07, 0.69, 18.94], ["Si", -12.72, -0.73, 6.29], ["Si", -11.6, -2.73, 8.46], ["Si", -11.56, 2.73, 8.39], ["Si", -10.38, 0.72, 6.3], ["Si", -10.39, 3.31, 6.27], ["Si", -9.22, 1.33, 8.37], ["Si", -9.18, 6.77, 8.45], ["Ti", -1.17, -6.05, 10.52], ["Ti", -2.36, -8.02, 8.45], ["Ti", -1.16, 2.02, 10.5], ["Ti", -2.27, 0.01, 8.4], ["Ti", -3.47, -6.02, 14.75], ["Ti", -1.14, -2.05, 14.72], ["Ti", -2.29, -4.03, 12.62], ["Ti", -3.46, -2.0, 2.15], ["Ti", -5.75, -10.03, 6.3], ["Ti", 2.31, 4.02, 12.64], ["Ti", -1.14, -2.0, 6.33], ["Ti", -2.33, -3.99, 4.2], ["Ti", -3.48, 6.04, 10.51], ["Ti", -5.77, -2.0, 14.71], ["Ti", -6.97, -4.04, 12.63], ["Ti", -3.47, 1.99, 14.74], ["Ti", -4.63, -0.02, 12.65], ["Ti", -2.32, 4.0, 12.61], ["Ti", -8.06, -6.0, 6.32], ["Ti", -3.44, 1.99, 6.29], ["Ti", -4.61, 0.02, 4.23], ["Ti", -3.45, -2.02, 10.52], ["Ti", -4.63, -4.02, 8.43], ["Ti", -10.4, -2.0, 14.77], ["Ti", -8.08, 2.04, 14.72], ["Ti", -6.95, 3.99, 12.62], ["Ti", -8.06, -2.09, 18.96], ["Ti", -4.63, 8.0, 12.62], ["Ti", -10.39, -2.01, 6.32], ["Ti", -4.6, 3.97, 16.84], ["Ti", -6.92, 4.02, 4.17], ["Ti", -8.13, -2.05, 10.52], ["Ti", -9.24, -4.0, 8.41], ["Ti", -5.81, 1.99, 10.51], ["Ti", -6.94, 0.02, 8.45], ["Ti", -11.54, 3.99, 12.59], ["Ti", -8.1, 10.0, 14.73], ["Ti", -9.22, 8.02, 12.65], ["Ti", -10.37, 1.95, 18.92], ["Ti", -11.54, -0.03, 16.83], ["Ti", -12.72, 2.0, 6.32], ["Ti", -10.34, 6.02, 6.35], ["Ti", -10.42, 2.02, 10.49], ["Ti", -11.57, 0.04, 8.42], ["Ti", -9.22, 4.06, 8.38], ["Cr", -0.04, 3.99, 8.43], ["Cr", 0.0, -0.01, 12.65], ["Cr", -3.55, -6.03, 6.35], ["Cr", -4.6, -8.05, 4.22], ["Cr", 1.16, 1.98, 6.26], ["Cr", 0.09, 0.02, 4.18], ["Cr", -4.64, 4.03, 8.38], ["Cr", -1.16, 6.02, 14.77], ["Cr", -4.59, -4.01, 16.82], ["Cr", -5.77, -2.0, 6.33], ["Cr", -6.9, -4.06, 4.22], ["Cr", -5.82, -6.04, 10.53], ["Cr", -6.92, -8.03, 8.41], ["Cr", -11.59, -3.98, 12.63], ["Cr", -9.29, -0.04, 12.63], ["Cr", -5.8, 5.98, 14.75], ["Cr", -6.93, -0.02, 16.83], ["Cr", -8.07, 2.06, 6.3], ["Cr", -5.77, 5.99, 6.26], ["Cr", 1.21, -1.99, 10.51], ["Cr", -9.21, 3.99, 16.82], ["Cr", -6.93, 7.99, 16.85], ["Cr", -12.75, -1.98, 10.55], ["Cr", -13.81, -4.03, 8.44], ["Cr", -8.07, 6.02, 10.49]]}, "run_times": ["relaxations with the learned potential PET-MAD, and not DFT, 4 runs (210 atoms): 26 to 32 s each on 4 vCPUs (AMD EPYC, Intel Xeon).", "PBEsol test for moments, in VASP, 3 runs (210 atoms): 1,635 to 2,399 s each on 32 vCPUs (AMD EPYC, Intel Xeon).", "PBEsol relaxation, in VASP, 4 runs (210 atoms): 601 to 6,131 s each on 32 vCPUs (AMD EPYC, Intel Xeon).", "r²SCAN single point with optical matrix elements, in VASP, 6 runs (210 atoms): 2,737 to 22,814 s each on 32 vCPUs (AMD EPYC, Intel Xeon).", "PBEsol single point with optical matrix elements, in VASP, 6 runs (210 atoms): 1,251 to 9,379 s each on 32 vCPUs (AMD EPYC, Intel Xeon).", "LDA single point with optical matrix elements, in VASP, 6 runs (210 atoms): 875 to 6,820 s each on 32 vCPUs (AMD EPYC, Intel Xeon)."]}